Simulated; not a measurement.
{"formula": "Na2SrBr2Cl2", "space_group": "C2/m", "property": "band gap", "method": {"name": "HSE06, without phonons or spin–orbit coupling, but for the values that name the coupling", "program": "dft"}, "notes": ["HSE06's band edges were sought on its k-mesh, at points where the ground state's bands lie at or near their edges, and where its own levels pointed to a narrower gap. So a place that symmetry doesn't fix is usually taken from those bands, and is only rough.", "Coordinates of k are in the reciprocal axes of the conventional cell."], "structure": {"cell": {"a": 14.787, "b": 4.233, "c": 6.914, "beta": 111.83}, "sites": [["Na", "4i", 0.2754, 0, 0.2859], ["Sr", "2a", 0, 0, 0], ["Br", "4i", 0.1215, 0, 0.4561], ["Cl", "4i", 0.3626, 0, 0.9982]], "relaxed_in": "r²SCAN+rVV10", "starting_structure": "a calculated one from the Alexandria database"}, "values": {"band_gap_eV": 5.37, "gap_type": "indirect, but nearly direct", "valence_top_at": "near k = (0, 0.14, 0.01)", "conduction_bottom_at": "Γ", "least_direct_gap_eV": 5.38, "least_direct_gap_at": "Γ", "band_gap_with_spin_orbit_eV": 5.29}, "ground_state": {"method": "r²SCAN+rVV10", "program": "dft", "energy_above_hull_meV_per_atom": 92, "band_gap_eV": 4.78, "magnetic_order": "none"}, "notes_on_the_results": {"notes": ["At their nearest, the two edges' k-points lie 0.21 Å⁻¹ apart.", "The gap with spin–orbit coupling is HSE06's, less the 0.08 eV that the coupling takes from the gap in r²SCAN on this structure.", "The remaining notes are on the crystal's structure and ground state.", "The crystal's relaxation began in space group P-1 with 7 atoms in the primitive cell, and ended within 0.03 Å of the higher symmetry of space group C2/m."], "on_the_method": {"known_error": "In our tests on ten ionic halides to which it gave 4 to 6 eV, HSE06 was 1.1 to 2.6 eV narrower than the measured band gap."}}, "run_times": {"this_property": ["HSE06 single point with band energies (7 atoms, 40 k-points, bands at 8 k-points): 19 s on 16 vCPUs (Intel Xeon).", "r²SCAN single point, 2 runs (7 atoms): 14 s (54 k-points) and 30 s (210 k-points) on 4 vCPUs (Intel Xeon).", "r²SCAN single point with band energies (7 atoms, 54 k-points, bands at 184 k-points): 8 s on 16 vCPUs (Intel Xeon).", "r²SCAN single point with band energies (7 atoms, 54 k-points, bands at 8 k-points): 8 s on 4 vCPUs (Intel Xeon).", "r²SCAN+SOC single point with band energies (7 atoms, 54 k-points, with a search for the band edges over many further k-points): 11 s on 16 vCPUs (Intel Xeon).", "Together these used 14 vCPU-minutes.", "Of these, the runs added for a study of the band edges with spin–orbit coupling (methods run: r²SCAN, r²SCAN+SOC) used 8.5 vCPU-minutes.", "A calculation may also rest on runs that weren't added for it."]}}